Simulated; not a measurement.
{"formula": "AgSeCl5", "space_group": "C2/c", "property": "refractive index and optical absorption", "method": {"name": "r²SCAN+rVV10 by independent particles, moved to HSE06's gap, without excitons, local fields, phonons or spin–orbit coupling", "program": "dft", "known_error": "In our tests on 54 crystals with direct gaps over 1.2 eV, it missed the refractive index measured below the gap by 3% on average, while Abbe numbers were about a quarter too high, and absorption near the edge was often only half the measured."}, "notes": ["Local fields would lower the index and the absorption most for light polarised perpendicular to its chains.", "The onsets share the error of HSE06's gap. In our tests on 80 compounds of Cu or Ag, HSE06 missed the measured gap by 0.35 eV on average, and was usually too narrow.", "Coordinates of k are in the reciprocal axes of the conventional cell.", "The remaining notes are on the crystal's structure and ground state.", "r²SCAN+rVV10 puts Cu's and Ag's filled d levels too high, so such a compound's gap is typically 1 to 2 eV too narrow, and can close."], "caution": "Some of these results are doubtful; see the notes after them.", "structure": {"cell": {"a": 9.844, "b": 13.353, "c": 6.331, "beta": 117.16}, "sites": [["Ag", "4a", 0, 0, 0], ["Se", "4e", 0, 0.413, 0.25], ["Cl", "4e", 0, 0.8673, 0.25], ["Cl", "8f", 0.1471, 0.3067, 0.1981], ["Cl", "8f", 0.1745, 0.4286, 0.6735]], "relaxed_in": "r²SCAN+rVV10", "starting_structure": "a calculated one from the Alexandria database"}, "values": {"refractive_index_at_long_wavelengths": 2.2, "electronic_permittivity": 4.86, "refractive_index_at_589_nm": 2.4, "refractive_index_at_589_nm_by_polarisation": {"along b": 2.14, "at 22° from a": 2.22, "at 49° from c": 2.79}, "birefringence_at_long_wavelengths": 0.404, "birefringence_at_589_nm": 0.648, "abbe_number": null, "onset_of_direct_absorption_at_1_per_μm_eV": 2.77, "onset_above_band_gap_eV": 0.17, "onset_of_direct_absorption_at_10_per_μm_eV": 2.86, "direct_absorption_at_589_nm_per_μm": 0, "efficiency_of_an_ideal_solar_cell_0.5_μm_thick_by_direct_absorption_percent": 7.4}, "ground_state": {"method": "r²SCAN+rVV10", "program": "dft", "energy_above_hull_meV_per_atom": 66, "magnetic_order": "none"}, "notes_on_the_results": {"notes": ["Every transition is moved up by 0.82 eV, which makes the least direct gap 2.69 eV, as in HSE06. The band gap in HSE06 is 2.60 eV, and without phonons nothing is absorbed between the two.", "The transition across r²SCAN+rVV10's least direct gap, at a point near k = (0.53, 0, −0.02), is weak: its Kane energy 2|p|²/m is 0.01 eV, as a mean over polarisations. The first transition at that point whose mean Kane energy is 1 eV or more lies 1.27 eV higher.", "Some polarisation reaches 1 per μm at 2.73 eV, and at 3.11 eV all of them do, a spread of 0.38 eV. The first polarisation lies along b and the last at 28° from a, 90° apart.", "Up to 10 eV, the mean ε₂, smoothed by 0.1 eV, has 5 peaks, of which the lowest in energy and the most prominent are 4.4 at 3.1 eV, 6.2 at 5.1 eV, 5.3 at 5.8 eV and 4.4 at 9.6 eV.", "The mean index rises by 0.2523 from 656 to 486 nm, for an Abbe number of 5.6, which doesn't count, since the crystal absorbs at or near those wavelengths.", "Sunlight (AM1.5G) offers 5.0 mA/cm² above the band gap of 2.60 eV, of which a film 500 nm thick on a mirror, with no reflection at its front, absorbs 3.5 by direct transitions. With only the radiative loss of a perfect absorber with that gap, a film's efficiency would be 7.4%.", "Spin–orbit coupling, which is left out, narrows the band gap by 0.07 eV, and may move the onsets by as much.", "The remaining notes are on the crystal's structure and ground state.", "Another structure of this formula, one from Alexandria in space group P-1, lies 7 meV per atom below the crystal."]}, "run_times": {"this_property": ["HSE06 single point with band energies (14 atoms, 24 k-points, bands at 4 k-points): 40 s on 16 vCPUs (Intel Xeon).", "r²SCAN+rVV10 single point with independent-particle optics (14 atoms, 60 k-points, 30-point k-mesh for the optics, 137 bands, k·p interpolation between the k-points): 67 s on 4 vCPUs (Intel Xeon).", "r²SCAN+rVV10 single point with independent-particle optics (14 atoms, 60 k-points, 1 k-point for the optics, 26 empty bands): 43 s on 4 vCPUs (Intel Xeon).", "Together these used 18 vCPU-minutes."]}}